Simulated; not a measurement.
{"formula": "Ba2SrBiN", "space_group": "P4/mmm", "property": "band gap", "method": {"name": "HSE06, without phonons or spin–orbit coupling, but for the values that name the coupling", "program": "dft", "known_error": "In our tests on 27 semiconductors to which it gave under 1 eV, HSE06 missed the measured gap by 0.2 eV on average."}, "notes": ["The change that spin–orbit coupling makes to the gap is from HSE06 made self-consistent with it.", "In our tests on 16 gaps under 4 eV, HSE06 with the coupling was 0.2 eV narrower than measured on average, and it can be 1 eV narrower in an ionic crystal."], "caution": "Some of these results are doubtful; see the notes after them.", "structure": {"cell": {"a": 5.502, "c": 5.255}, "sites": [["Ba", "2e", 0, 0.5, 0.5], ["Sr", "1a", 0, 0, 0], ["Bi", "1c", 0.5, 0.5, 0], ["N", "1b", 0, 0, 0.5]], "relaxed_in": "r²SCAN+rVV10", "starting_structure": "a calculated one from the Alexandria database"}, "values": {"band_gap_eV": 0.24, "gap_type": "direct", "valence_top_at": "Γ", "conduction_bottom_at": "Γ", "least_direct_gap_eV": 0.24, "band_gap_with_spin_orbit_eV": 0.0}, "ground_state": {"method": "r²SCAN+rVV10", "program": "dft", "energy_above_hull_meV_per_atom": 62, "band_gap_eV": 0.0, "band_gap_with_spin_orbit_eV": 0.0, "magnetic_order": "none"}, "notes_on_the_results": {"notes": ["With the coupling, any gap is under 0.05 eV.", "The remaining notes are on the crystal's structure and ground state.", "The ground state's bands, in r²SCAN+rVV10, touch or overlap only slightly, and that functional can close a real gap."]}, "run_times": {"this_property": ["HSE06 single point with band energies, 3 runs (5 atoms, 5×5×5 k-mesh): from 8 s to 20 s (both of those: bands at 5 k-points) on 16 vCPUs, summing to 44 s.", "HSE06+SOC single point with band energies (5 atoms, 5×5×5 k-mesh, bands at 1 k-point): 1.8 min on 16 vCPUs (Intel Xeon).", "Together these used 40 vCPU-minutes."]}}